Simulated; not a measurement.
{"material": "anatase TiO₂ with 4 F for O and 1 Ti vacancy in 8 formula units, in the lowest arrangement found, stress-free", "wanted": "its permittivity, soft modes and gap, as a capacitor's dielectric", "series": ["anatase TiO₂ with n times 4 F for O and 1 Ti vacancy, in the lowest arrangement found, stress-free: the share changes"], "method": "Plane-wave PAW DFT in VASP 6.6.1 (a patched build, r10), at 0 K and without spin, in a neutral periodic cell, Ti₇O₁₂F₄. It has a cutoff of 600 eV, mostly the GW potentials, a correction for Pulay stress, and 8 k-points, moved a quarter of a step off Γ. The learned potential PET-MAD relaxed all 307 distinct arrangements of the added and missing atoms. It then searched for distortions from 222 shaken starts, and PBEsol relaxed its lowest 6 minima and went on from the lowest. The arrangements had two searches, of which the second and longer favoured symmetric ones, and replaced the first only if PBEsol put it 3 meV per formula unit lower. Each functional relaxed the atoms and the lattice itself, and went on downhill wherever a vibration at Γ was unstable, alone or with a strain, whose stiffness was taken from the learned potential. So only distortions with this cell's period were tried. Force constants are by central differences: along all 66 directions in PBEsol, and along the soft and polar ones (14 in r²SCAN+rVV10 and 15 in the LDA) in the others, with PBEsol's between the rest. Optical permittivities and Born charges are by perturbation theory, which VASP doesn't have for meta-GGAs. So each permittivity that is labelled r²SCAN+rVV10 has that functional's structure and forces, but PBEsol's optical part and Born charges on that structure. For fields of 1 MV/cm, the atoms are relaxed at fixed strain under the field's forces on their zero-field Born charges, with the symmetry that the field leaves. Gaps are on a finer mesh through Γ. A hybrid's is for the r²SCAN+rVV10 structure, as PBEsol's gap there plus the hybrid's change from it on a coarse mesh. The dielectric-dependent hybrid is PBE0 with its share of exact exchange set to 1 over PBEsol's mean optical permittivity there.", "definitions": "Permittivities are relative and at fixed strain, for one domain with classical ions at 0 K, and have no part from moving walls, hopping defects or carriers. a, b and c are the conventional axes of the ideal anatase structure, as this cell deforms them. Where it shears them, values along a, b and c are along the three perpendicular directions that lie nearest to them. A mean is a third of the trace. A numerical range is for every force constant being 0.1 eV/Å² stiffer or softer, and a permittivity is given as over a value where a direction that carries a dipole is too flat to resolve. The permittivity between two fields is the change in electric displacement over the change in field, each applied to the relaxed cell. An axis's soft mode is the lowest transverse vibration that gives at least a tenth of the ions' permittivity along it, or else the one that gives most. Where several give about a tenth, a slight change in the forces can change which that is. A negative frequency is an imaginary one. A polar distortion is one that allows a polarisation which the ions on their ideal sites wouldn't, and may be only a dopant's off-centring. Shifts are from the nearest ideal sites, less the anions' mean shift. Their polarisation has no part from the electrons, and includes that of the atoms that move around a dopant or vacancy, which isn't ferroelectricity. Space groups hold within 0.012 Å, and coordinations are Hoppe's effective ones. A cell's framework is the bonds of the cations on Ti's sites, up to 1.3 times each one's mean length. The cell counts as its phase while it keeps most of the ideal framework's bonds, gains few others, and keeps roughly its shape, so it may be tilted, distorted, or rebuilt around a dopant.", "known_errors": ["Against measurements, where the first method is judged by marks that were set beforehand. In these checks alone, a cell with any polar distortion counts as having a 1/ε of 0, since none of the measured crystals is ferroelectric.", "1/ε of rutile, anatase, SnO₂ and GeO₂ at room temperature, in r²SCAN+rVV10, PBEsol and the LDA: 7 values are off by a mean 27%, 31% and 21%, or with signs −23%, −31% and −19% (mark 20%). That misses.", "1/ε of rutile, titanates and BaZrO₃ under 50 K, in r²SCAN+rVV10, PBEsol and the LDA: 6 values are off by a mean 32%, 49% and 31%, or with signs −27%, −49% and −2.7% (mark 20%). That misses.", "1/ε between undoped oxides or their axes, in r²SCAN+rVV10, PBEsol and the LDA: 20 changes are off by 23%, 24% and 26% of their mean size (mark 50%); the sign is right in 20, 20 and 20 of 20 (mark 80%). That passes. Scored again afterwards, with each polar cell's own permittivity: 20 changes are off by 24%, 26% and 26% of their mean size; the sign is right in 20, 19 and 20 of 20.", "1/ε with doping or alloying, in rutile, perovskites and MgO, where Al in rutile has only a sign, in r²SCAN+rVV10, PBEsol and the LDA: 7 changes are off by 132%, 122% and 136% of their mean size (mark 50%); the sign is right in 8, 5 and 7 of 10 (mark 80%). That misses. Scored again afterwards, with each polar cell's own permittivity: 7 changes are off by 62%, 72% and 63% of their mean size; the sign is right in 8, 6 and 7 of 10.", "SrTiO₃'s permittivity between ±1 MV/cm at room temperature, from a fit that is probably extrapolated, and which of two directions in rutile a field lowers more, in r²SCAN+rVV10, PBEsol and the LDA: 1 value is off by 39%, 54% and 17%, or with signs 39%, 54% and 17% (mark 30%); the sign is right in 1, 1 and 1 of 1 (mark 100%). That misses.", "Undoped oxides' soft modes at room temperature, in r²SCAN+rVV10, PBEsol and the LDA: 11 values are off by a mean 17%, 27% and 15%, or with signs −14%, −27% and −9% (mark 15%). That misses.", "Undoped oxides' lattice constants at room temperature, in r²SCAN+rVV10, PBEsol and the LDA: 12 values are off by a mean 0.2%, 0.3% and 1.2%, or with signs −0.2%, −0.3% and −1.2% (mark 0.5%). That passes.", "Undoped oxides' optical permittivity, which for the first method is PBEsol's on its structure, in r²SCAN+rVV10, PBEsol and the LDA: 7 values are off by a mean 15%, 16% and 15%, or with signs 15%, 16% and 15% (mark 10%). That misses.", "Undoped oxides' gaps, mostly optical ones, in HSE06, the dielectric-dependent hybrid, r²SCAN+rVV10, PBEsol and the LDA: 18 values are off by a mean 8%, 6%, 29%, 42% and 40%, or with signs −2.6%, 3.0%, −29%, −42% and −40% (mark 10%); 11 changes are off by 38%, 20%, 38%, 48% and 43% of their mean size (mark 50%); the sign is right in 10, 11, 10, 9 and 10 of 11 (mark 80%). That passes.", "A ferroelectric cell's permittivity is that of one frozen domain. So a dopant or strain that makes it more polar can lower it here, and yet raise it at room temperature, by bringing the Curie point nearer. No such permittivity has a check against measurements.", "A finer k-mesh moved a soft mode's force constant by up to 0.1 eV/Å² in rutile, anatase and SrTiO₃, which is about 3% of a permittivity of 100, and 30% of one of 1,000. Equivalent axes can differ by as much. Four cases were repeated whole on finer meshes, which moved their gaps by under 1%.", "In the first 63 repeats in Quantum ESPRESSO, with other potentials, PBEsol's 1/ε differed by a median 3%. Soft crystals differed more: KTaO₃'s permittivity was about 330 here and 2,500 there, and BaO's 109 and 75.", "A doped cell is one arrangement, and not an average over them. So the arrangement, and the cell's shape, can decide the sign of a change, and of a trend with the share.", "The learned potential slightly favours polar forms. Of the first 135 cells that were searched again from another seed, two ended lower, by 1 and 4 meV per formula unit. "], "static_permittivity_along_a_b_c": {"r²SCAN+rVV10": [54.6, 54.6, 20.6], "PBEsol": [59.3, 59.3, 21.2], "LDA": [47.6, 47.6, 20.0]}, "mean_static_permittivity": {"r²SCAN+rVV10": 43.2, "PBEsol": 46.6, "LDA": 38.4}, "principal_static_permittivities": {"r²SCAN+rVV10": [20.4, 48.4, 61.0], "PBEsol": [21.0, 51.9, 66.8], "LDA": [19.9, 43.4, 51.8]}, "optical_permittivity_along_a_b_c": {"PBEsol on the r²SCAN+rVV10 structure": [5.45, 5.45, 5.16], "PBEsol": [5.42, 5.42, 5.13], "LDA": [5.5, 5.5, 5.19]}, "along b (the most polarisable axis in PBEsol)": {"static_permittivity's_numerical_range": {"r²SCAN+rVV10": [52.2, 57.9], "PBEsol": [56.7, 62.7], "LDA": [45.9, 49.7]}, "permittivity_between_fields_of_±1_MV_per_cm": {"r²SCAN+rVV10": 53.8, "PBEsol": 57.7, "LDA": 46.8}, "polarisation_gained_in_each_field_uC_per_cm2": {"r²SCAN+rVV10": [4.88, 4.48], "PBEsol": [5.19, 4.85], "LDA": [4.12, 3.99]}, "energy_stored_in_each_field_J_per_cm3": {"r²SCAN+rVV10": [2.44, 2.19], "PBEsol": [2.57, 2.36], "LDA": [2.05, 1.97]}}, "soft_mode_along_a_b_c_per_cm": {"r²SCAN+rVV10": [75, 75, 351], "PBEsol": [68, 68, 336], "LDA": [81, 81, 368]}, "its_share_of_the_ions'_permittivity": {"r²SCAN+rVV10": [0.1, 0.1, 0.13], "PBEsol": [0.11, 0.11, 0.22], "LDA": [0.09, 0.09, 0.38]}, "the_cell's_lowest_and_highest_optical_vibration_per_cm": {"PBEsol": [68, 814]}, "gap_eV": {"r²SCAN+rVV10": 2.53, "PBEsol": 2.14, "LDA": 2.1, "HSE06": 3.71, "dielectric-dependent hybrid": 3.86}, "dielectric-dependent_hybrid's_share_of_exact_exchange": 0.187, "space_group": {"r²SCAN+rVV10": "P2, whose arrangement is itself polar", "PBEsol": "P2, whose arrangement is itself polar", "LDA": "P2, whose arrangement is itself polar"}, "a_b_c_A": {"r²SCAN+rVV10": [3.809, 3.809, 9.335], "PBEsol": [3.809, 3.809, 9.388], "LDA": [3.775, 3.775, 9.259]}, "angles_deg": {"r²SCAN+rVV10": [89.5, 90.5, 90.0], "PBEsol": [89.6, 90.4, 90.0], "LDA": [89.4, 90.6, 90.0]}, "volume_per_formula_unit_A3": {"r²SCAN+rVV10": 33.86, "PBEsol": 34.04, "LDA": 32.98}, "mean_polar_shift_of_Ti_along_a_b_c_A": {"r²SCAN+rVV10": [0.011, 0.011, 0.0], "PBEsol": [0.01, 0.01, 0.0], "LDA": [0.012, 0.012, 0.0]}, "polarisation_of_the_ions'_shifts_by_formal_charges_uC_per_cm2": {"r²SCAN+rVV10": 2.9, "PBEsol": 2.6, "LDA": 3.1}, "what_explains_them_in_r²SCAN+rVV10": {"by_element": {"Ti": {"mean_bond_A": 1.927, "shortest_bond_A": 1.804, "coordination": 5.7, "largest_shift_A": 0.14, "mean_PBEsol_born_charge_along_a_b_c_e": [5.88, 5.88, 5.33]}, "O": {"largest_shift_A": 0.07, "mean_PBEsol_born_charge_along_a_b_c_e": [-2.85, -2.85, -2.67]}, "F": {"largest_shift_A": 0.27, "mean_PBEsol_born_charge_along_a_b_c_e": [-1.72, -1.72, -1.33]}}, "framework's_bonds": {"ideal": 42, "lost": 0, "new": 0}, "valence_edge": {"over_the_mean_potential_at_the_oxygen_cores_eV": 122.33, "elements'_shares": {"O": 0.94}}, "conduction_edge": {"over_the_mean_potential_at_the_oxygen_cores_eV": 124.86, "elements'_shares": {"Ti": 0.98}}}, "changes": {"from": "anatase TiO₂, stress-free", "1000 over the mean static permittivity": {"r²SCAN+rVV10": 2.1, "PBEsol": 2.2, "LDA": 3.7, "methods_agree_on_the_sign": "yes"}, "the permittivity between fields of ±1 MV/cm along the most polarisable axis": {"r²SCAN+rVV10": -3.5, "PBEsol": -4.9, "LDA": -6.3, "methods_agree_on_the_sign": "yes"}, "the gap, in eV": {"r²SCAN+rVV10": -0.02, "PBEsol": 0.0, "LDA": -0.01, "HSE06": 0.02, "dielectric-dependent hybrid": 0.36, "methods_agree_on_the_sign": "too close to tell"}}, "r²SCAN+rVV10_structure": {"cell_A": [[3.81, 3.81, 0.0], [3.808, -3.808, -0.036], [0.045, -0.045, -9.335]], "fractional_positions": {"Ti": "0.0258 0.5000 0.5000; 0.2418 0.2485 0.2629; 0.0128 0.0000 0.0000; 0.2418 0.7515 0.7371; 0.7525 0.2619 0.7579; 0.7525 0.7381 0.2421; 0.4869 0.5000 0.0000", "O": "0.9993 0.5026 0.2841; 0.9993 0.4974 0.7159; 0.9980 0.9994 0.7876; 0.2496 0.2498 0.0361; 0.2418 0.2546 0.4560; 0.9980 0.0006 0.2124; 0.2418 0.7454 0.5440; 0.2496 0.7502 0.9639; 0.4987 0.5060 0.7877; 0.7525 0.7468 0.0411; 0.7525 0.2532 0.9589; 0.4987 0.4940 0.2123", "F": "0.4999 0.9917 0.2634; 0.4999 0.0083 0.7366; 0.7531 0.2611 0.5450; 0.7531 0.7389 0.4550"}}, "run_times": ["a search with the learned potential PET-MAD (23 atoms): 200 s on 16 vCPUs (Intel Xeon).", "a search with the learned potential PET-MAD (23 atoms): 280 s on 32 vCPUs (AMD EPYC).", "PBEsol relaxation in VASP, 7 runs (23 atoms): 67 to 249 s each on 16 vCPUs (AMD EPYC, Intel Xeon).", "PBEsol forces on displaced atoms in VASP, 3 runs (23 atoms): 698 to 1,401 s each on 16 vCPUs (AMD EPYC, Intel Xeon).", "r²SCAN+rVV10 relaxation in VASP (23 atoms): 722 s on 16 vCPUs (Intel Xeon).", "PBEsol permittivity and Born charges by perturbation theory in VASP, 2 runs (23 atoms): 492 to 542 s each on 16 vCPUs (Intel Xeon).", "r²SCAN+rVV10 forces on displaced atoms in VASP, 3 runs (23 atoms): 712 to 867 s each on 16 vCPUs (AMD EPYC).", "r²SCAN+rVV10 relaxation under constant forces in VASP, 2 runs (23 atoms): 932 to 1,116 s each on 16 vCPUs (AMD EPYC).", "r²SCAN+rVV10 levels on a fine mesh in VASP (23 atoms): 361 s on 16 vCPUs (Intel Xeon).", "PBEsol relaxation under constant forces in VASP, 2 runs (23 atoms): 110 to 146 s each on 16 vCPUs (AMD EPYC, Intel Xeon).", "PBEsol levels on a fine mesh in VASP, 2 runs (23 atoms): 342 to 397 s each on 16 vCPUs (AMD EPYC).", "LDA relaxation in VASP (23 atoms): 255 s on 16 vCPUs (AMD EPYC).", "LDA forces on displaced atoms in VASP, 2 runs (23 atoms): 121 to 1,041 s each on 16 vCPUs (AMD EPYC).", "LDA permittivity and Born charges by perturbation theory in VASP (23 atoms): 459 s on 16 vCPUs (AMD EPYC).", "LDA relaxation under constant forces in VASP, 2 runs (23 atoms): 139 to 141 s each on 16 vCPUs (AMD EPYC).", "LDA levels on a fine mesh in VASP (23 atoms): 341 s on 16 vCPUs (AMD EPYC).", "HSE06 single point in VASP (23 atoms): 613 s on 32 vCPUs (AMD EPYC).", "dielectric-dependent hybrid single point in VASP (23 atoms): 506 s on 32 vCPUs (AMD EPYC)."]}